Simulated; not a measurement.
{"formula": "MgNbCo2", "space_group": "Fm-3m", "property": "optical response and colour of a metal", "method": {"name": "r²SCAN", "program": "dft", "known_error": "In our tests on 21 metals, its reflectance near 633 nm missed the measured one by 4 percentage points in the median, but by 19 to 28 in copper, TiN and AuAl₂, and in an earlier test by 38 in VN."}, "notes": ["The spectrum is that of independent particles, without local fields or spin–orbit coupling. The free electrons' damping isn't calculated, but taken as 0.1 eV. The transitions between bands are smeared by 0.1 eV, and their lifetimes, which would smooth peaks and dips, are left out.", "A reflectance is a flat surface's at normal incidence, and the colour is that of its mirror reflection in daylight. They and ε are means over polarisations. The film is free-standing and has that mean ε, and the sunlight is AM1.5G. The sphere is far smaller than the wavelength, and a value for a range is a mean over photon energy.", "These are the figures of the magnetic order that is given, and can change much with that order. The plasma energy and colour can be far off if the moments are false. Its magnetic order, with its orbitals, has less symmetry than the structure, and so adds to any difference between polarisations. Domains, or warmth, would average that part out.", "The lowest plasmon is taken as the first energy at which ε₁ rises through zero with an ε₂ under 2, or under 5 if that zero is sharp. The strongest peak of energy loss can lie far higher. Over 8 eV ε₁ often grazes zero, so the plasmon can be many eV wide, and another zero could have counted. Its energy hasn't been tested against measurement.", "The remaining notes are on the crystal's structure and ground state.", "r²SCAN puts the magnetic metals Cr, Fe and Co too low in energy beside many of their compounds, so one that has been made can seem unstable, most of all where that element is among its competing phases.", "r²SCAN can give a metal moments that are too large, or that the real one lacks, and can choose the wrong order."], "caution": "The crystal's structure or ground state is in some doubt; see the notes after the results.", "structure": {"cell": {"a": 6.064}, "sites": [["Mg", "4a", 0, 0, 0], ["Nb", "4b", 0.5, 0.5, 0.5], ["Co", "8c", 0.25, 0.25, 0.25]], "relaxed_in": "r²SCAN", "starting_structure": "a calculated one from the Alexandria database"}, "values": {"unscreened_plasma_energy_of_free_electrons_eV": 3.82, "polarisation_of_plasmon_and_onset": "in the direction in which the crystal conducts best", "lowest_plasmon_eV": 15.31, "interband_onset_eV": null, "reflectance_percent": {"450 nm": 57, "550 nm": 58, "633 nm": 56, "650 nm": 56}, "permittivity_at_633_nm": {"ε1": 9.6, "ε2": 31}, "interband_ε2": {"0.5 eV": 14, "0.75 eV": 15, "1 eV": 21, "1.25 eV": 25, "1.5 eV": 29, "2 eV": 30, "3 eV": 22, "5 eV": 6.5}, "colour_CIELAB": {"L*": 80, "a*": -1, "b*": 0, "C*": 1}, "sunlight_absorbed_by_an_opaque_piece_percent": 44, "daylight_through_a_10_nm_film_percent": 14, "width_of_hyperbolic_range_eV": null, "absorption_of_a_small_sphere_in_water_um2_per_um3": {"400 to 700 nm": 9.6, "700 to 1350 nm": 3.4}, "mean_interband_ε2_from_800_to_2500_nm": 21}, "ground_state": {"method": "r²SCAN", "program": "dft", "energy_above_hull_meV_per_atom": 12, "magnetic_order": "antiferromagnetic"}, "notes_on_the_results": {"notes": ["The free electrons' plasma energy is 3.82 eV (4.5 along a, 4.5 along b and 1.9 along c). The plasmon is given for light polarised in the direction in which the crystal conducts best. That polarisation's ε₁ first rises through zero at 0.79 eV, but with an ε₂ of 17 that is too damped to count as a plasmon. The lowest zero that is sharp, or has little loss, is the plasmon at 15.31 eV.", "Up to 8 eV, the mean ε₂ of the transitions between bands has a local peak of 31 at 1.8 eV. For light polarised in the direction in which the crystal conducts best, the ε₂ of the transitions between bands is already over 1 at 0.3 eV, the lowest energy that is looked at, so no onset is given. A clear window, in which it stays under 1 just above the plasmon, is looked for only where the plasmon lies under 5 eV.", "At 633 nm, depending on the polarisation, the reflectance runs from 54 to 62%, a contrast of 8 points.", "The absorption of a small sphere of it in water has no strong, clear peak between 0.5 and 5 eV, but rises to 79 μm² per μm³ by 5 eV. The sphere's plasmon needs ε₁ near −3.5 and a small ε₂.", "From 0.33 eV to 0.62 eV the crystal is hyperbolic: ε₁ is negative for one polarisation and positive for another, and in both larger in size than ε₂. The loss matters least at 0.42 eV, where ε is −76 + 40i along a and 30 + 15i along c. Its lower end is set by the positive ε₁, and just beyond it ε is 16 + 18i along c. Its upper end is set by the negative ε₁, and just beyond it ε is −20 + 20i along a.", "The order of its spins splits polarisations that the structure makes alike, so its contrast between polarisations and any hyperbolic range may owe something to that order, and aren't given as values.", "The remaining notes are on the crystal's structure and ground state.", "In its magnetic order, a distortion strains the crystal by up to 2.2%, which is averaged out in the structure that is given."]}, "run_times": {"this_property": ["r²SCAN single point with independent-particle optics (8 atoms, 768 k-points, 384-point k-mesh for the optics, 123 bands, k·p interpolation between the k-points, spin-polarised): 1.9 min on 4 vCPUs (AMD EPYC)."]}}